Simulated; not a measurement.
{"formula": "La4Cu3MoO12", "space_group": "P2_1/m", "property": "magnetic ground state among collinear orders", "method": {"name": "r²SCAN", "program": "dft", "known_error": "On insulators without a U in our tests, it told rightly whether a magnet has a net moment or is an antiferromagnet in 124 of 135, missed measured ordered moments by 0.4 μB on average, and gave an order to 9 of 22 that really have none. Its competing phases and elements may have used any of our builds. Put on one zero, their energies agreed within 0.13 meV per atom in nine of ten, but about one magnetic run in fifty ended in another state."}, "notes": ["The moments are spins alone, and a site's is that within a sphere whose radius is about 0.4 of its atom's shortest bond.", "A label such as Cu1 counts that element's sites, in the structure's order."], "caution": "Some of these results are doubtful; see the notes after them.", "values": {"magnetic_order": "antiferromagnetic", "kind_of_order_is_decided_in_this_method": false, "net_moment_μB_per_formula_unit": 0.0, "site_moments_μB": {"Cu1": [0.5, -0.5], "Cu2": [0.56, -0.56], "Cu3": [0.55, -0.55], "O4": [0.17, -0.17], "O5": [0.05, -0.05], "O6": [0.06, -0.06], "O7": [0.05, -0.05]}, "list_of_orders": [{"order": "spins opposed in all of the Cu1–Cu2 pairs at 3.36 Å, all at 4.30 Å, all of the Cu2–Cu3 pairs at 4.54 Å and none of the Cu3–Cu3 pairs at 5.83 Å", "energy_meV_per_magnetic_atom": -65}, {"order": "the ground state's order (spins opposed in all of the Cu1–Cu2 pairs at 3.36 Å, all at 4.30 Å, none of the Cu2–Cu3 pairs at 4.54 Å and all of the Cu3–Cu3 pairs at 5.83 Å)", "energy_meV_per_magnetic_atom": -65}, {"order": "spins opposed in all of the Cu1–Cu2 pairs at 3.36 Å, all at 4.30 Å, all of the Cu2–Cu3 pairs at 4.54 Å and half of the Cu3–Cu3 pairs at 5.83 Å", "energy_meV_per_magnetic_atom": -65}, {"order": "parallel spins", "energy_meV_per_magnetic_atom": 0}]}, "structure": {"cell": {"a": 6.903, "b": 10.875, "c": 7.953, "beta": 90.03}, "sites": [["La", "4f", 0.2384, -0.0007, 0.1303], ["La", "4f", 0.2498, 0.0033, 0.6202], ["Cu", "2e", 0.4598, 0.25, 0.3668], ["Cu", "2e", 0.8905, 0.25, 0.1622], ["Cu", "2e", 0.8894, 0.25, 0.5863], ["Mo", "2e", 0.4185, 0.25, 0.8786], ["O", "2e", 0.2869, 0.25, 0.0766], ["O", "2e", 0.2868, 0.25, 0.6808], ["O", "2e", 0.6826, 0.25, 0.8762], ["O", "2e", 0.7423, 0.25, 0.3741], ["O", "4f", 0.0825, 0.5839, 0.8716], ["O", "4f", 0.0845, 0.5851, 0.3786], ["O", "4f", 0.4155, 0.0847, 0.3729], ["O", "4f", 0.4182, 0.0752, 0.8778]], "relaxed_in": "r²SCAN", "starting_structure": "a calculated one from the Materials Project"}, "ground_state": {"method": "r²SCAN", "program": "dft", "energy_above_hull_meV_per_atom": 21}, "notes_on_the_results": {"notes": ["By their coarse meshes of k-points, the list's energies can be several meV off.", "The magnetic order is undecided, since the lowest states are too close to rank with confidence. One of them has a net moment of 1.0 μB per formula unit, and the values are for another. Spins are parallel out to 3.37 Å, and opposed in all of the Cu1–Cu2 pairs at 3.39 Å and in all of the Cu1–Cu3 pairs at 3.44 Å. The spins form alternating (001) layers, 1.8 to 2.6 Å apart.", "No state is clearly lower than this one, of those found from 43 collinear starts. The list's distances and energies, per Cu, are from rougher runs with fewer k-points, on the structure relaxed from parallel spins. With the two compared states relaxed and with the full k-points, this state lies 69 meV per Cu below parallel spins. The list leaves out further states, from −65 up.", "By our own fit to the orders' energies, the couplings compete. So a non-collinear order, which this search leaves out, is likely to be lower.", "Without a U, the gap in r²SCAN of a compound with moments on an open d shell can be several times too narrow."]}}